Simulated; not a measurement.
{"formula": "Cs2Hg2Te2S", "space_group": "C2/m", "property": "effective masses", "method": {"name": "r²SCAN+rVV10 without spin–orbit coupling or phonons, as the bare bands' conductivity masses, averaged over each edge's carriers at 300 K", "program": "The DFT code and BoltzTraP2 26.3.1", "known_error": "In our tests against HSE06 with spin–orbit coupling, r²SCAN's mean masses were 8% off for the electrons of 12 semiconductors and 13% off for the holes of nine, which were mostly too light."}, "notes": ["A carrier's mass is the harmonic mean over directions.", "The distance to the next band is the least at one k-point, among the states within 0.1 eV of the edge.", "Spin–orbit coupling on its heavy atoms can change the masses markedly.", "Coordinates of k are in the reciprocal axes of the conventional cell.", "The remaining notes are on the crystal's structure and ground state.", "Without spin–orbit coupling, a narrow gap in r²SCAN+rVV10 of a compound of Sb, Te, Hg or Tl can be too wide as well as too narrow."], "values": {"electron_mass_mₑ": 0.34, "electron_masses_by_direction_mₑ": {"along b": 0.17, "at 14° from the normal to the bc plane": 0.36, "at 14° from c": 2.9}, "electron_density_of_states_mass_mₑ": 0.61, "effective_density_of_conduction_states_at_300_K_per_cm3": 1.2e+19, "conduction_bottom_at": "zone-boundary point k = (1, 0, 0)", "distance_to_the_next_conduction_band_eV": 1.45, "hole_mass_mₑ": 0.67, "hole_masses_by_direction_mₑ": {"along b": 0.28, "at 10° from the normal to the ab plane": 2.0, "at 10° from a": 2.5}, "hole_density_of_states_mass_mₑ": 1.0, "effective_density_of_valence_states_at_300_K_per_cm3": 2.6e+19, "valence_top_at": "Γ", "distance_to_the_next_valence_band_eV": 0.1}, "structure": {"cell": {"a": 14.773, "b": 4.686, "c": 8.94, "beta": 122.93}, "sites": [["Cs", "4i", 0.4473, 0, 0.69], ["Hg", "4i", 0.1941, 0, 0.094], ["Te", "4i", 0.1847, 0, 0.739], ["S", "2a", 0, 0, 0]], "relaxed_in": "r²SCAN+rVV10", "starting_structure": "a calculated one from the Alexandria database"}, "ground_state": {"method": "r²SCAN+rVV10", "program": "dft", "energy_above_hull_meV_per_atom": 21, "magnetic_order": "none"}, "run_times": {"this_property": ["r²SCAN+rVV10 single point with band energies, 6 runs (7 atoms, 108 k-points): from 7 s (bands at 64 k-points) to 24 s (bands at 320 k-points) on 16 vCPUs (Intel Xeon), summing to 96 s.", "BoltzTraP2, band interpolation and Boltzmann transport (7 atoms, 4 bands, 655 irreducible k-points): 33 s on 4 vCPUs (AMD EPYC).", "Together these used 28 vCPU-minutes."]}}